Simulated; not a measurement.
{"formula": "WMo", "space_group": "Cm", "property": "electric field gradients and quadrupole couplings", "method": {"name": "r²SCAN", "program": "dft", "known_error": "In our tests on 74 crystals, 83 quadrupole couplings of various elements lay typically 10% from the measured ones, and within 25% four times in five, though small ones can be far off."}, "notes": ["Spin–orbit coupling is left out, which can move the gradients at and beside W. In our tests it moved some heavy elements' by next to nothing, and Bi's in Bi₂Se₃ by over half."], "caution": "Some of these results are doubtful; see the notes after them.", "structure": {"cell": {"a": 9.995, "b": 3.159, "c": 6.32, "beta": 108.43}, "sites": [["W", "2a", 0, 0, 0], ["W", "2a", 0.0006, 0, 0.4995], ["W", "2a", 0.3333, 0, 0.6663], ["Mo", "2a", 0.3335, 0, 0.1664], ["Mo", "2a", 0.6672, 0, 0.333], ["Mo", "2a", 0.6667, 0, 0.8332]], "relaxed_in": "r²SCAN", "starting_structure": "a calculated one from the Alexandria database"}, "values": {"sites": null}, "ground_state": {"method": "r²SCAN", "program": "dft", "energy_above_hull_meV_per_atom": 11, "magnetic_order": "none"}, "notes_on_the_results": {"notes": ["The gradients are for atoms at rest. Vzz is the tensor's principal value of largest size, in 10²¹ V/m², and η its asymmetry. C_Q is the size of eQVzz/h, for ⁹⁵Mo, which has spin 5/2 and Q = −22 mb (Stone, IAEA, INDC(NDS)-0833, 2021). A site's number counts its element's sites in the structure's order. None is given as a value, since a gradient at Mo didn't settle.", "The gradient at Mo1 didn't settle, since its Vzz of about +0.26 changes by 0.11 on a coarser mesh of k-points.", "At Mo2, Vzz = +1.21 at 38° to its shortest bond (to W) and η = 0.04, so ⁹⁵Mo has C_Q = 0.643 MHz and its highest NQR line at 0.193 MHz. A coarser mesh of k-points changes it by 11%.", "At Mo3, Vzz = +1.10 at 40° to its shortest bond (to Mo) and η = 0.73, so ⁹⁵Mo has C_Q = 0.583 MHz and its highest NQR line at 0.161 MHz. A coarser mesh of k-points changes it by 11%.", "By Löwdin's projections, Mo2's d orbitals hold 5.29 electrons, and dxy + dx²−y² − (dxz + dyz)/2 − dz² is +0.02, with z along the axis of Vzz; Mo3's d orbitals hold 5.29 electrons, and dxy + dx²−y² − (dxz + dyz)/2 − dz² is +0.03, with z along the axis of Vzz. These counts move charge from anions to cations, so they compare only between sites with like neighbours, and to about 0.03 electron. A positive imbalance makes Vzz more positive, but uneven p orbitals, which aren't counted, often outweigh it.", "Vzz at other sites: W1 −2.48, W2 −2.68, W3 −0.78. Vzz at W3 is unsure, since it changes much with the k-points.", "At another element's site that isn't called unsure, a coarser mesh of k-points may change the gradient by up to a quarter, or by 0.04 × 10²¹ V/m² where it is small.", "The remaining notes are on the crystal's structure and ground state.", "The crystal lies 11 meV per atom above another structure of this formula, one from OQMD in space group Pm-3m."]}, "run_times": {"this_property": ["r²SCAN single point with electric field gradients, 2 runs (6 atoms): 17 s (1,920 k-points) and 33 s (3,888 k-points) on 16 vCPUs (AMD EPYC).", "r²SCAN single point (6 atoms, 972 k-points): 44 s on 4 vCPUs (AMD EPYC).", "Together these used 16 vCPU-minutes."]}}